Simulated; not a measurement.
{"formula": "Ge3Te2Se", "space_group": "P3m1", "property": "Seebeck coefficient against doping and temperature", "of": {"carriers": "holes"}, "method": {"name": "Boltzmann equation at a constant relaxation time, on HSE06's bands with spin–orbit coupling, as our own script fitted them to its levels and r²SCAN's", "program": "The DFT code and BoltzTraP2 26.3.1", "known_error": "In our tests on 16 doped crystals with gaps under 1 eV in r²SCAN, it missed 66 measured coefficients by 20 μV/K in the median, and nine in ten by under 70. Our checks add no k-points between the lines that a note describes, so a value can occasionally be off by several times what they show, above all where many bands cross near an edge, as in a supercell."}, "notes": ["The undoped values hang on the gap, and the coefficient above all on the assumption that electrons and holes have the same relaxation time. At 300 K they hold only for a perfect crystal, since a real one's defects can outnumber so few carriers.", "Each mass is that of one parabolic band with as many holes and the same conductivity or Seebeck coefficient. Those are of the holes alone, and count the undoped crystal's own among them.", "The values without an axis are for grains of all orientations side by side.", "While one sign of carrier conducts, the coefficient depends on how the relaxation time changes with energy, and not on its length. The second set of values has scattering in proportion to the density of states, which in doped crystals missed measurements by more, nearly always falling short, and sometimes had the wrong sign.", "Doping only moves the Fermi level in the static crystal's bands, which is crude at 10²¹ per cm³. Phonon drag and polarons are left out, and whether the crystal can be so doped or so heated isn't calculated.", "The remaining notes are on the crystal's structure and ground state.", "Without spin–orbit coupling, a narrow gap in r²SCAN+rVV10 of a compound of Sb, Te, Hg or Tl can be too wide as well as too narrow.", "With spin–orbit coupling a gap in r²SCAN+rVV10 is usually too narrow, so it needn't be nearer the real one than the gap without."], "caution": "Some of these results are doubtful; see the notes after them.", "structure": {"cell": {"a": 4.093, "c": 10.596}, "sites": [["Ge", "1a", 0, 0, 0], ["Ge", "1b", "1/3", "2/3", 0.309], ["Ge", "1c", "2/3", "1/3", 0.6558], ["Te", "1a", 0, 0, 0.4506], ["Te", "1b", "1/3", "2/3", 0.797], ["Se", "1c", "2/3", "1/3", 0.1179]], "relaxed_in": "r²SCAN+rVV10", "starting_structure": "a calculated one from the Open Quantum Materials Database"}, "values": {"net_doping_per_cm3": [1e+18, 1e+19, 1e+20, 1e+21], "seebeck_coefficient_microvolt_per_K": {"300 K": [457, 263, 93, 41], "600 K": [486, 348, 166, 73], "900 K": [-21, 340, 227, 101]}, "seebeck_coefficient_with_scattering_by_density_of_states_microvolt_per_K": {"300 K": [402, 213, 73, 30], "600 K": [423, 300, 121, 39], "900 K": [null, 275, 161, 49]}, "seebeck_coefficient_by_axis_microvolt_per_K": {"a": {"300 K": [457, 263, 90, 37], "600 K": [505, 342, 158, 68], "900 K": [82, 353, 216, 96]}, "c": {"300 K": [454, 264, 127, 52], "600 K": [354, 396, 224, 87], "900 K": [-267, 274, 286, 115]}}, "conductivity_over_relaxation_time_1e18_per_ohm_m_s": {"300 K": [0.11, 1.1, 9.4, 75], "600 K": [0.1, 0.94, 8.7, 75], "900 K": [0.48, 0.96, 8.3, 74]}, "conductivity_over_relaxation_time_by_axis_1e18_per_ohm_m_s": {"a": {"300 K": [0.15, 1.5, 13, 84], "600 K": [0.13, 1.3, 11, 84], "900 K": [0.51, 1.2, 10, 83]}, "c": {"300 K": [0.029, 0.28, 2.6, 58], "600 K": [0.038, 0.31, 3.3, 58], "900 K": [0.42, 0.47, 4.0, 57]}}, "undoped_seebeck_coefficient_microvolt_per_K": {"300 K": null, "600 K": -137, "900 K": -122}, "undoped_seebeck_coefficient_with_scattering_by_density_of_states_microvolt_per_K": {"300 K": null, "600 K": null, "900 K": null}, "undoped_seebeck_coefficient_by_axis_microvolt_per_K": {"a": {"300 K": 236, "600 K": 55, "900 K": -20}, "c": {"300 K": null, "600 K": -490, "900 K": -330}}, "undoped_conductivity_over_relaxation_time_1e18_per_ohm_m_s": {"300 K": null, "600 K": 0.041, "900 K": 0.49}, "undoped_conductivity_over_relaxation_time_by_axis_1e18_per_ohm_m_s": {"a": {"300 K": 5.7e-05, "600 K": 0.04, "900 K": 0.49}, "c": {"300 K": null, "600 K": 0.044, "900 K": 0.48}}, "undoped_carriers_of_each_sign_per_cm3": {"300 K": 230000000000000.0, "600 K": 1.7e+17, "900 K": 2.2e+18}, "fermi_level_below_the_valence_band_top_eV": {"300 K": [-0.07, -0.01, 0.09, 0.37], "600 K": [-0.2, -0.08, 0.07, 0.37], "900 K": [-0.28, -0.17, 0.02, 0.35]}, "conductivity_mass_in_electron_masses": {"300 K": [0.26, 0.27, 0.3, 0.37], "600 K": [0.3, 0.3, 0.32, 0.38], "900 K": [0.33, 0.33, 0.34, 0.38]}, "seebeck_mass_in_electron_masses": {"300 K": [0.75, 0.75, 0.71, 1.4], "600 K": [0.75, 0.75, 0.76, 1.3], "900 K": [0.83, 0.83, 0.87, 1.2]}, "highest_power_factor_over_relaxation_time_1e10_W_per_m_K2_s": {"300 K": 13, "600 K": 41, "900 K": 75}, "doping_at_that_power_factor_per_cm3": {"300 K": 8e+20, "600 K": 9e+20, "900 K": 9e+20}, "seebeck_coefficient_at_that_power_factor_microvolt_per_K": {"300 K": 47, "600 K": 79, "900 K": 105}, "with_a_coefficient_of_at_least_100_microvolt_per_K": {"highest_power_factor_over_relaxation_time_1e10_W_per_m_K2_s": {"300 K": 9.8, "600 K": 32}, "doping_at_that_power_factor_per_cm3": {"300 K": 4e+19, "600 K": 4e+20}, "seebeck_coefficient_at_that_power_factor_microvolt_per_K": {"300 K": 153, "600 K": 100}}, "gap_of_these_bands_eV": 0.57}, "ground_state": {"method": "r²SCAN+rVV10", "program": "dft", "energy_above_hull_meV_per_atom": 45, "magnetic_order": "none"}, "notes_on_the_results": {"notes": ["The bands are r²SCAN's, corrected by a fit to HSE06's own levels at 53 k-points. Near the edges the fit misses a point that is left out of it by about 7 meV, on average.", "The bands have a gap of 0.57 eV, against a gap of 0.44 eV in r²SCAN with spin–orbit coupling. HSE06 was made self-consistent on a thin k-mesh, which can widen a narrow gap by about 0.05 eV.", "Within 0.3 eV of their top, the valence bands have maxima at a point near k = (0, 0.07, 0.17) (6 valleys, with one spin), at a point near k = (0.16, 0, 0.17) (6 valleys, with one spin, 0.23 eV lower), at a point near k = (0, 0.06, 0.14) (6 valleys, with one spin, 0.23 eV lower) and at L (3 valleys, 0.27 eV lower). Here k is in the reciprocal axes of the conventional cell. Valleys with a barrier of under 15 meV between them count as one. Where the coupling parts the spins, a valley that is named for a point may lie beside it. Where two bands cross, the interpolation can make the crossing look like a valley.", "The sums count the calculated bands' states within 1.2 eV of the band edges, with BoltzTraP2's limit on the Fermi function's argument (fd._FD_XMAX) set to 60. For the second set, our script finds the mean squared velocity at each energy in bins of 0.005 meV, on up to eight randomly shifted k-meshes.", "BoltzTraP2 interpolated the bands from 1,904 k-points that symmetry leaves distinct, and misses further points near the edges by about 3 meV. The crystal's lattice planes lie up to 10.6 Å apart, so each k-point near a band edge was put on a line of 12 across the zone, at right angles to those planes. As a check, the sums were repeated with lines of half as many, and with a Fourier series that is smoother from one line to the next, each time with other random shifts. That changes the given tables of Seebeck coefficients and conductivities by 4% or less, with a coefficient's size taken as at least 86 μV/K and at most 500. Any that it changes by over 5%, or doesn't give, is null, as is an axis's coefficient wherever its conductivity is. So is any mass or power factor that rests on one, or itself changes by over 10%, or whose best doping isn't settled.", "The undoped crystal's own electrons and holes change the coefficient by 10 μV/K or more up to 10¹⁸ per cm³ at 600 K and up to 10¹⁹ at 900 K, and the second set's often at heavier doping and lower temperature too. Those values, of which some even have their sign reversed, hang on the gap, and on giving electrons and holes the same relaxation time.", "The highest power factor is sought among the dopings of 10¹⁷ to 10²¹ per cm³ that give the coefficient the carriers' own sign, and leave the Fermi level within 0.5 eV of the gap. At 300 and 600 K its coefficient is under 100 μV/K in size, so the carriers' own conduction of heat would leave a poor thermoelectric.", "The remaining notes are on the crystal's structure and ground state.", "Learned potentials relaxed some other structures of this formula and put them higher, and DFT didn't calculate them, so one may still be lower."]}, "run_times": {"this_property": ["r²SCAN single point, 2 runs (6 atoms): 6 s (72 k-points) and 14 s (243 k-points) on 4 vCPUs (AMD EPYC).", "r²SCAN single point with band energies, 4 runs (6 atoms, 144 k-points): from 12 s (bands at 15 k-points) to 25 s (bands at 124 k-points) on 4 vCPUs (AMD EPYC), summing to 71 s.", "r²SCAN+SOC single point with band energies, 16 runs (6 atoms, 144 k-points): from 18 s (bands at 44 k-points) to 64 s (bands at 139 k-points) on 16 vCPUs, summing to 10 min.", "r²SCAN+SOC single point with band energies, 2 runs (6 atoms, 144 k-points): 29 s (bands at 7 k-points) and 38 s (bands at 15 k-points) on 4 vCPUs (AMD EPYC).", "Gaussian-process model of a hybrid's correction to the bands, 4 runs: 5 to 7 s each on 4 vCPUs (AMD EPYC), summing to 25 s.", "HSE06+SOC single point with band energies, 3 runs (6 atoms, 36 k-points, light settings): from 1.9 min (bands at 14 k-points) to 4.1 min (bands at 18 k-points) on 16 vCPUs (AMD EPYC), summing to 9.6 min.", "BoltzTraP2, band interpolation and Boltzmann transport, 3 runs (6 atoms, 12 bands): from 46 s (1,904 irreducible k-points) to 75 s (1,772 irreducible k-points) on 4 vCPUs (Intel Xeon), summing to 3.3 min.", "BoltzTraP2, band interpolation and search for valleys (6 atoms, 12 bands, 659 irreducible k-points): 21 s on 4 vCPUs (Intel Xeon).", "Together these used 5.7 vCPU-hours."]}}